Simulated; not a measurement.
{"formula": "Cr5Ge3", "space_group": "I4/mcm", "property": "relaxed structure and ground state", "method": {"name": "PBE", "program": "VASP 6.6.1", "in_general": "The crystal is relaxed with density functional theory in VASP, a plane-wave PAW code, using PBE, a GGA functional, with spin. DFT starts from a learned potential's guess (PET-MAD or PET-OMat) where that lies near the starting structure, and from the starting structure too where the guess goes far. A few collinear magnetic orders are tried wherever a moment survives, and the relaxation keeps the starting symmetry unless such an order lowers it. All this is at 0 K, for perfectly ordered crystals, without zero-point energy, spin–orbit coupling, a Hubbard U or long-range dispersion forces. VASP gives the energies, forces and stresses, and our own optimiser moves the atoms and the cell, with the stress corrected for the finite cutoff."}, "caution": "Some of these results are doubtful; see the notes after them.", "structure": {"cell": {"a": 9.378, "c": 4.75}, "sites": [["Cr", "4b", 0, 0.5, 0.25], ["Cr", "16k", 0.0782, 0.2332, 0], ["Ge", "4a", 0, 0, 0.25], ["Ge", "8h", 0.1657, 0.6657, 0]], "relaxed_in": "PBE", "starting_structure": "a calculated one from the Materials Project", "before_relaxation": {"space_group": "I4/mcm", "cell": {"a": 9.321, "c": 4.717}, "sites": [["Cr", "4b", 0, 0.5, 0.25], ["Cr", "16k", 0.0782, 0.2351, 0], ["Ge", "4a", 0, 0, 0.25], ["Ge", "8h", 0.1666, 0.6666, 0]]}}, "values": {"volume_Å3_per_atom": 13.05, "density_g_per_cm3": 7.6, "formation_energy_eV_per_atom": 0.023, "band_gap_eV": 0.0, "magnetic_order": "antiferromagnetic", "net_spin_moment_μB_per_formula_unit": 0.0, "largest_atomic_spin_moment_μB": 1.59}, "notes_on_the_results": {"notes": ["Relaxed Cr₅Ge₃: space group I4/mcm, 16 atoms in the primitive cell, 13.05 Å³ per atom, 7.60 g/cm³", "Neighbours: Cr1 has 10 Cr (2 at 2.37 and 8 at 2.86 Å) and 4 Ge at 2.50 Å. Cr2 has 6 Ge (2 at 2.48, 2 at 2.59 and 2 at 2.69 Å) and 5 Cr (1 at 2.50, 2 at 2.79 and 2 at 2.86 Å). Ge1 has 2 Ge at 2.37 Å and 8 Cr at 2.59 Å. Ge2 has 10 Cr (4 at 2.48, 2 at 2.50 and 4 at 2.69 Å).", "Formation energy: 0.023 eV per atom, from antiferromagnetic bcc Cr (space group Im-3m) and Ge (space group Fd-3m).", "Magnetism: antiferromagnetic, with no net moment. Spins are opposed in all of the Cr2–Cr2 pairs at 2.50 Å and in all at 2.79 Å. The moments within atomic spheres, whose radii are about 0.4 of each atom's shortest bond and so grow with it, are Cr2 ±1.59 and ±1.04 μB.", "This is the lowest state found from 82 collinear starts. On the structure relaxed from parallel spins, rougher runs with fewer k-points give the states these energies in meV per magnetic atom, by the share of pairs that are opposed: this order (all of Cr2–Cr2 at 2.45 Å, all at 2.78 Å and all at 3.13 Å), −9.4; all of Cr1–Cr1 at 2.36 Å, all of Cr2–Cr2 at 2.45 Å, all at 2.78 Å and all at 3.13 Å (0.3 to 1.2 μB on Cr), −7.6; all of Cr1–Cr1 at 2.36 Å, all of Cr2–Cr2 at 2.45 Å, all at 2.78 Å and all at 3.13 Å (0.2 to 1.2 μB on Cr), −7.2; no moments, 0. With each relaxed and with the full k-points, this state lies 16.2 meV per magnetic atom below the state without moments. The list leaves out further states, from −6.8 up. The atoms that count as magnetic here are 4/5 of the Cr.", "This order shifts atoms by up to 0.02 Å, which is averaged out in the structure above.", "Band gap (PBE): none, so it is a metal. The density of states at the Fermi level, averaged over about 0.1 eV, is 0.90 per eV per atom."]}, "run_times": {"this_calculation": ["VASP, PBE single point, 87 runs: from 64 s (16 atoms, 160 k-points, light settings) to 2.2 h (16 atoms, 160 k-points, spin-polarised, light settings) on 32 vCPUs, summing to 21 h.", "The learned potential PET-OMat, finite-difference Hessian to precondition DFT's relaxation, 13 runs (16 atoms): 9 to 13 s each on 4 vCPUs, summing to 2.4 min.", "VASP, PBE relaxation, 13 runs (16 atoms, spin-polarised): from 8.3 min (288 k-points, 1 step) to 51 min (160 k-points, 5 steps) on 32 vCPUs, summing to 4.8 h.", "VASP, PBE single point with band energies (16 atoms, 225 k-points, bands at 182 k-points, spin-polarised): 28 min on 32 vCPUs (Intel Xeon).", "Together these used 841 vCPU-hours."]}}